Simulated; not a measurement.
{"formula": "Ca8ZnIn2", "space_group": "Immm", "property": "plasma frequency and Fermi velocity", "method": {"name": "r²SCAN", "program": "The DFT code and BoltzTraP2 26.3.1", "known_error": "In our tests on 28 metals, its plasma frequencies missed the measured ones by 13% in the median and were mostly too high, most of all in the magnets Fe and FeSn, at 1.7 and 2.6 times the measured."}, "notes": ["BoltzTraP2 interpolated the bands from 378 irreducible k-points. The sums over the Fermi surface are at 300 K, without spin–orbit coupling. The plasma frequency is Drude's, unscreened. All electrons are taken to have one mean free path λ, which isn't calculated. Correlations that make electrons heavier are left out.", "These are the figures of the magnetic order that is given, and can change much with that order."], "values": {"plasma_frequency_eV": 1.68, "rms_fermi_velocity_1e5_m_per_s": 2.94, "resistivity_times_mean_free_path_1e-16_ohm_m2": 57.0, "lowest_plasma_frequency_eV": 1.42, "highest_plasma_frequency_eV": 2.02, "resistivity_times_mean_free_path_along_best_axis_1e-16_ohm_m2": 41.3, "resistivity_times_mean_free_path_along_worst_axis_1e-16_ohm_m2": 71.9}, "structure": {"cell": {"a": 5.416, "b": 8.925, "c": 14.827}, "sites": [["Ca", "4g", 0, 0.3209, 0], ["Ca", "4i", 0, 0, 0.1351], ["Ca", "8l", 0, 0.2162, 0.3444], ["Zn", "2b", 0, 0.5, 0.5], ["In", "4j", 0.5, 0, 0.3024]], "relaxed_in": "r²SCAN", "starting_structure": "a calculated one from the Alexandria database"}, "ground_state": {"method": "r²SCAN", "program": "dft", "energy_above_hull_meV_per_atom": 87, "magnetic_order": "antiferromagnetic"}, "notes_on_the_results": {"notes": ["The plasma frequency is 2.02 eV along c, 1.53 along a and 1.42 along b, with a root mean square of 1.68. On their own k-mesh, these sums have 0.40 states per eV and atom at the Fermi level.", "The resistivity times λ is 41.3 × 10⁻¹⁶ Ω m² along c, 69.2 along b and 71.9 along a, with a harmonic mean of 57.0.", "The remaining notes are on the crystal's structure and ground state.", "Another structure of this formula, one from Alexandria in space group C2/m, lies 76 meV per atom below the crystal.", "Each spin is spread over several atoms or lies between them. The spin density's absolute value adds up to 1.56 μB per formula unit, and the moments within atomic spheres, without their signs, to 0.45. The state that counts as parallel spins has a net moment of 0.48 μB per formula unit, though part of that state's own spin density is opposed, so that its absolute value adds up to 1.09. DFT often gives a metal weak moments that the real one lacks, so this one's may not be real."]}, "run_times": {"this_property": ["r²SCAN single point with band energies (22 atoms, 120 k-points, bands at 32 k-points, spin-polarised): 4.1 min on 4 vCPUs (Intel Xeon).", "r²SCAN single point with band energies, 6 runs (22 atoms, 120 k-points, spin-polarised): from 88 s (bands at 70 k-points) to 6.1 min (bands at 320 k-points) on 16 vCPUs (Intel Xeon), summing to 23 min.", "BoltzTraP2, band interpolation and Boltzmann transport, 4 runs (22 atoms): from 2 s (22 bands, 156 irreducible k-points) to 9 s (22 bands, 378 irreducible k-points) on 4 vCPUs, summing to 17 s.", "Together these used 6.5 vCPU-hours."]}}